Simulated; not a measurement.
{"formula": "InAlP2S8", "space_group": "P222", "property": "Raman spectrum", "method": {"name": "harmonic modes at Γ, from force constants by displacements in r²SCAN+rVV10, and Born charges and Raman tensors by perturbation theory in r²SCAN, with Placzek's formula for a powder's areas at 532 nm and 300 K, off resonance", "program": "The DFT code, with our own scripts for the modes, their symmetries and their areas", "known_error": "In our tests on 40 insulators, half of 110 measured Raman lines were met within 1.4%, and nine in ten within 7%; the line of largest area was the one that is measured strongest in 8 of 10 crystals (whose spectra we took from memory), and no efficiency was set against a measured one."}, "notes": ["Strongest means of largest area. Widths aren't calculated, and a narrow line may stand taller.", "Only a few kinds of bond are examined in naming a mode's motion, so it may also stretch others.", "Polar modes are given at their transverse frequencies, with only the Raman area that is scattered within about 15 cm⁻¹ of those. Their longitudinal and oblique waves scatter at other frequencies, and are left out of the lines, the total and the shares.", "Stability away from Γ wasn't calculated.", "The remaining notes are on the crystal's structure and ground state.", "The gap in r²SCAN+rVV10 is typically 20 to 30% too narrow, by our tests."], "caution": "Some of these results are doubtful; see the notes after them.", "structure": {"cell": {"a": 5.658, "b": 6.095, "c": 9.413}, "sites": [["In", "1a", 0, 0, 0], ["Al", "1g", 0, 0.5, 0.5], ["P", "1c", 0, 0.5, 0], ["P", "1h", 0.5, 0.5, 0.5], ["S", "4u", 0.2125, 0.2977, 0.122], ["S", "4u", 0.276, 0.3012, 0.6146]], "relaxed_in": "r²SCAN+rVV10", "starting_structure": "a calculated one, made by putting other elements into a structure from the Materials Project or the Crystallography Open Database and relaxing it with the learned potential PET-OMat"}, "values": {"lines_allowed_by_symmetry": 33, "strongest_line_cm-1": 150, "strongest_line_percent_of_area": 21, "strongest_line_efficiency_1e-9_per_cm_per_sr": 410, "total_efficiency_1e-9_per_cm_per_sr": 1900, "lines": [{"frequency_cm-1": 34, "symmetry": "B2", "area_percent_of_strongest": null, "kinetic_energy_and_motion": "S 71%"}, {"frequency_cm-1": 38, "symmetry": "B3", "area_percent_of_strongest": null, "kinetic_energy_and_motion": "S 43%, In 43%"}, {"frequency_cm-1": 52, "symmetry": "B1", "area_percent_of_strongest": 6, "kinetic_energy_and_motion": "S 48%, In 27%"}, {"frequency_cm-1": 62, "symmetry": "B3", "area_percent_of_strongest": 9, "kinetic_energy_and_motion": "S 85%"}, {"frequency_cm-1": 66, "symmetry": "B1", "area_percent_of_strongest": 7, "kinetic_energy_and_motion": "S 55%, In 33%"}, {"frequency_cm-1": 85, "symmetry": "B2", "area_percent_of_strongest": "<1", "kinetic_energy_and_motion": "S 84%"}, {"frequency_cm-1": 89, "symmetry": "B3", "area_percent_of_strongest": 29, "kinetic_energy_and_motion": "S 77%"}, {"frequency_cm-1": 130, "symmetry": "B1", "area_percent_of_strongest": "<1", "kinetic_energy_and_motion": "S 67%, Al 27%"}, {"frequency_cm-1": 136, "symmetry": "B2", "area_percent_of_strongest": "<1", "kinetic_energy_and_motion": "S 72%, Al 21%"}, {"frequency_cm-1": 137, "symmetry": "A", "area_percent_of_strongest": 21, "kinetic_energy_and_motion": "S 100%"}, {"frequency_cm-1": 150, "symmetry": "A", "area_percent_of_strongest": 100, "kinetic_energy_and_motion": "S 100%"}, {"frequency_cm-1": 195, "symmetry": "B1", "area_percent_of_strongest": "<1", "kinetic_energy_and_motion": "S 76%, P 20%"}, {"frequency_cm-1": 196, "symmetry": "B3", "area_percent_of_strongest": 5, "kinetic_energy_and_motion": "S 79%, P 18%"}, {"frequency_cm-1": 210, "symmetry": "B2", "area_percent_of_strongest": 26, "kinetic_energy_and_motion": "S 71%, P 21%"}, {"frequency_cm-1": 217, "symmetry": "B1", "area_percent_of_strongest": 4, "kinetic_energy_and_motion": "S 75%, P 22%"}, {"frequency_cm-1": 249, "symmetry": "B2", "area_percent_of_strongest": 2, "kinetic_energy_and_motion": "S 47%, In 45%"}, {"frequency_cm-1": 304, "symmetry": "B1", "area_percent_of_strongest": 4, "kinetic_energy_and_motion": "S 91%"}, {"frequency_cm-1": 305, "symmetry": "B3", "area_percent_of_strongest": 3, "kinetic_energy_and_motion": "S 89%"}, {"frequency_cm-1": 334, "symmetry": "A", "area_percent_of_strongest": 58, "kinetic_energy_and_motion": "S 100%"}, {"frequency_cm-1": 341, "symmetry": "B3", "area_percent_of_strongest": 3, "kinetic_energy_and_motion": "S 72%, Al 17%"}, {"frequency_cm-1": 350, "symmetry": "A", "area_percent_of_strongest": 1, "kinetic_energy_and_motion": "S 100%"}, {"frequency_cm-1": 367, "symmetry": "B2", "area_percent_of_strongest": 10, "kinetic_energy_and_motion": "S 77%, P 16%"}, {"frequency_cm-1": 380, "symmetry": "B1", "area_percent_of_strongest": 3, "kinetic_energy_and_motion": "S 53%, Al 39%"}, {"frequency_cm-1": 404, "symmetry": "B2", "area_percent_of_strongest": 2, "kinetic_energy_and_motion": "S 51%, Al 41%"}, {"frequency_cm-1": 408, "symmetry": "A", "area_percent_of_strongest": 87, "kinetic_energy_and_motion": "S 100%"}, {"frequency_cm-1": 425, "symmetry": "A", "area_percent_of_strongest": 78, "kinetic_energy_and_motion": "S 100%"}, {"frequency_cm-1": 450, "symmetry": "B3", "area_percent_of_strongest": "<1", "kinetic_energy_and_motion": "Al 44%, S 32%, P 24%"}, {"frequency_cm-1": 528, "symmetry": "B1", "area_percent_of_strongest": "<1", "kinetic_energy_and_motion": "P 59%, S 40%; stretches P–S"}, {"frequency_cm-1": 530, "symmetry": "B2", "area_percent_of_strongest": 2, "kinetic_energy_and_motion": "P 65%, S 32%; stretches P–S"}, {"frequency_cm-1": 534, "symmetry": "B3", "area_percent_of_strongest": 2, "kinetic_energy_and_motion": "P 59%, S 39%; stretches P–S"}, {"frequency_cm-1": 561, "symmetry": "B1", "area_percent_of_strongest": "<1", "kinetic_energy_and_motion": "P 50%, S 41%; stretches P–S"}, {"frequency_cm-1": 585, "symmetry": "B2", "area_percent_of_strongest": 1, "kinetic_energy_and_motion": "P 50%, S 38%; stretches P–S"}, {"frequency_cm-1": 595, "symmetry": "B3", "area_percent_of_strongest": "<1", "kinetic_energy_and_motion": "P 48%, S 27%, Al 25%; stretches P–S"}], "optical_modes_by_where_symmetry_allows_them": {"Raman": "6A", "Raman and infrared": "9B1 + 9B2 + 9B3"}, "mean_electronic_permittivity": 3.89}, "ground_state": {"method": "r²SCAN+rVV10", "program": "dft", "energy_above_hull_meV_per_atom": 67, "magnetic_order": "none"}, "notes_on_the_results": {"notes": ["Its lines under 50 cm⁻¹ aren't counted among the strongest, in the shares or in the efficiencies. They lie close to the laser's own line, and their areas go nearly as the inverse square of an unsure frequency. As calculated, and in percent of the strongest line above 50 cm⁻¹, those areas are 21 at 34 and 28 at 38 cm⁻¹.", "The line at 408 cm⁻¹ is 87% as strong as the strongest, so a small error could make them change places.", "For the three strongest lines above 50 cm⁻¹, the sites with at least 15% of the kinetic energy are: S2 (79%) and S1 (21%) in the A line at 150 cm⁻¹; S1 (100%) in the A line at 408 cm⁻¹; S2 (100%) in the A line at 425 cm⁻¹. An element's sites are numbered in the structure's order.", "With a least direct gap of only 2.82 eV in r²SCAN+rVV10, the Raman strengths are rough, and in our test a gap of 1.2 eV gave ZnO the wrong strongest line. They grow fast as a gap narrows, so any error in the gap shows in them, and a laser of 2.33 eV that is near the real gap, or above it, gives other strengths, by resonance.", "The remaining notes are on the crystal's structure and ground state.", "In a separate calculation of its elastic constants at 0 K, a strain lowered the structure's energy, so it came out mechanically unstable. These values are for it undistorted."]}, "run_times": {"this_property": ["r²SCAN+rVV10 finite-difference Γ-point phonons with their ground state (12 atoms, 48 k-points): 58 s on 16 vCPUs (AMD EPYC).", "r²SCAN DFPT permittivity and Born charges with their ground state (12 atoms, 48 k-points, further k-points of its own for the field's response): 12 s on 16 vCPUs (AMD EPYC).", "r²SCAN DFPT Raman tensors and χ⁽²⁾ with their ground state (12 atoms, 48 k-points, further k-points of its own for the field's response): 62 s on 16 vCPUs (Intel Xeon).", "Together these used 35 vCPU-minutes."]}}